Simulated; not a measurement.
{"formula": "Sc3Ru2", "space_group": "P4/mmm", "property": "magnetic ground state among collinear orders", "method": {"name": "r²SCAN", "program": "dft", "known_error": "On metals with no moment on V to Ni or in an f shell in our tests, it told rightly whether a magnet has a net moment or is an antiferromagnet in 4 of 7, gave moments to 7 of 18 that have no magnetic order, and made weak magnets' moments several times too large. Its competing phases and elements may have used any of our builds. Put on one zero, their energies agreed within 0.13 meV per atom in nine of ten, but about one magnetic run in fifty ended in another state."}, "notes": ["The moments are spins alone, and a site's is that within a sphere whose radius is about 0.4 of its atom's shortest bond.", "A label such as Sc2 counts that element's sites, in the structure's order.", "The polarisation is averaged over about 0.1 eV.", "r²SCAN can give a metal moments that are too large, or that the real one lacks, and can choose the wrong order."], "caution": "Some of these results are doubtful; see the notes after them.", "values": {"magnetic_order": "ferromagnetic", "kind_of_order_is_decided_in_this_method": false, "net_moment_μB_per_formula_unit": 0.63, "magnetisation_T": 0.081, "site_moments_μB": {"Sc2": 0.64, "Sc4": 0.05, "Ru2": 0.03}, "spin_polarisation_at_fermi_level_percent": 17, "list_of_orders": [{"order": "parallel spins", "energy_meV_per_magnetic_atom": 0}, {"order": "spins opposed in none of the Sc2–Sc2 pairs at 3.22 Å, none at 4.56 Å and all at 17.45 Å", "energy_meV_per_magnetic_atom": 8.1}, {"order": "spins opposed in half of the Sc2–Sc2 pairs at 3.22 Å, half at 4.56 Å and none at 17.45 Å", "energy_meV_per_magnetic_atom": 14.4}, {"order": "parallel spins (0.7 μB on only half of the Sc)", "energy_meV_per_magnetic_atom": 15.0}]}, "structure": {"cell": {"a": 3.224, "c": 17.454}, "sites": [["Sc", "1a", 0, 0, 0], ["Sc", "1d", 0.5, 0.5, 0.5], ["Sc", "2g", 0, 0, 0.1805], ["Sc", "2g", 0, 0, 0.3578], ["Ru", "2h", 0.5, 0.5, 0.0915], ["Ru", "2h", 0.5, 0.5, 0.2769]], "relaxed_in": "r²SCAN", "starting_structure": "a calculated one from the Alexandria database"}, "ground_state": {"method": "r²SCAN", "program": "dft", "energy_above_hull_meV_per_atom": 80}, "notes_on_the_results": {"notes": ["By their coarse meshes of k-points, the list's energies can be several meV off.", "The crystal lies 80 meV per atom above another structure of this formula, one built by analogy with a form of Ru₂Al₃, in space group I4/mmm.", "The magnetic order is undecided, since the lowest states are too close to rank with confidence. One of them has opposed spins and no net moment, and the values are for another.", "This is the lowest state found from nine collinear starts. The list's distances and energies, per magnetic atom, are from rougher runs with fewer k-points, on the structure relaxed from parallel spins. With the full k-points, and relaxed only where that promised a gain, the best other state of short period lies 6.7 meV per magnetic atom higher. An order that turns over less often, as with two layers up and two down, or unevenly, as with one spin in four, lies closer to parallel spins, at +2.4 meV per magnetic atom with the full k-points, but isn't counted as the best other state. The list leaves out further states, from +37 up. The atoms that count as magnetic here are 1/6 of the Sc."]}}